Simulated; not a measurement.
{"formula": "Ac2O3", "space_group": "P-3m1", "property": "electronic permittivity and Born charges", "method": {"name": "HSE06 perturbation theory, with the ions held, on the structure from r²SCAN", "program": "dft", "known_error": "In our tests of HSE06 on 19 crystals without moments, the electronic permittivity was typically 2% from the measured one, and at worst 35% too low."}, "notes": ["The indices and the reflectance, at normal incidence, hold well below the gap and above the vibrations, and the polarisability is by Clausius and Mossotti's relation. A single permittivity is a mean over directions, and the single index and the reflectance follow from the mean electronic permittivity. The principal indices are listed lowest first, and the birefringence is their spread.", "Tensors have x along a and y in the plane of a and b, and a Born tensor is that of the atom at its site's listed position, with a row for each direction of the field. An element's sites are numbered in the structure's order.", "The structure's stability wasn't tested in HSE06.", "The values leave out spin–orbit coupling.", "The remaining notes are on the crystal's structure and ground state.", "The gap in r²SCAN is typically 20 to 30% too narrow, by our tests.", "With spin–orbit coupling a gap in r²SCAN is usually too narrow, so it needn't be nearer the real one than the gap without."], "values": {"electronic_permittivity": 3.99, "refractive_index": 2.0, "principal_refractive_indices": [1.996, 1.996, 2.003], "birefringence": 0.008, "reflectance_below_the_gap": 0.111, "electronic_polarisability_Å3_per_formula_unit": 10.9, "electronic_permittivity_tensor": [[3.98, 0, 0], [0, 3.98, 0], [0, 0, 4.01]], "born_charges_e": [{"site": "Ac", "mean": 3.97, "tensor": [[4.05, 0, 0], [0, 4.05, 0], [0, 0, 3.81]]}, {"site": "O1", "mean": -2.62, "tensor": [[-2.7, 0, 0], [0, -2.7, 0], [0, 0, -2.47]]}, {"site": "O2", "mean": -2.66, "tensor": [[-2.7, 0, 0], [0, -2.7, 0], [0, 0, -2.57]]}]}, "structure": {"cell": {"a": 4.095, "c": 6.315}, "sites": [["Ac", "2d", "1/3", "2/3", 0.2453], ["O", "1a", 0, 0, 0], ["O", "2d", "1/3", "2/3", 0.6445]], "relaxed_in": "r²SCAN", "starting_structure": "a measured one from the Crystallography Open Database"}, "ground_state": {"method": "r²SCAN", "program": "dft", "energy_above_hull_meV_per_atom": 0, "magnetic_order": "none"}, "run_times": {"this_property": ["HSE06 single point (5 atoms, 36 k-points): 5 s on 16 vCPUs (Intel Xeon).", "HSE06 DFPT permittivity and Born charges with their ground state (5 atoms, 36 k-points, further k-points of its own for the field's response): 58 s on 16 vCPUs (Intel Xeon).", "Together these used 17 vCPU-minutes."]}}